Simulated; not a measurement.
{"formula": "Ag5CuS3", "space_group": "C2/m", "property": "orbital make-up of the electronic states", "method": {"name": "r²SCAN, with Löwdin's projections of the states", "program": "our DFT code", "known_error": "In our tests on 61 crystals, our DFT code and VASP agreed within 0.05 eV on a centre and 1 point on a share nine times in ten, but another choice of orbitals often changes a share by 10 to 60% of itself, and typically moves a centre by 0.1 eV, or by 0.3 for an early metal's d and 0.7 for a metal's p."}, "notes": ["Our DFT code projects the states on free atoms' orbitals, made orthogonal by Löwdin's method, and our own script averages over energy, so counts and shares are approximate.", "A shell's centre is the mean energy of the middle 80% of its filled states, over all its element's atoms, and its marks are the means around their 10% and 90% points. Its count includes its share of the bonds, so a formally empty shell has one too.", "Energies are from the Fermi level, and states are counted down to −12 eV, or −17 for S 3p. A shell may have gaps between its marks, so its centre is a mean and needn't be a level. Weight in a distant band can pull a mark far out, and the centre too.", "Densities of states are of both spins, and are converged to about 5%, except beside narrow peaks and in dips. Those at the Fermi level are averaged over about 0.1 eV, so beside a steep edge they take in its tail.", "The rest of the states lies in shells that aren't named, such as most elements' outer s, or in no orbital, as between the atoms. Most metals' empty p shells aren't projected on, so their neighbours' counts and shares take in part of that weight.", "The remaining notes are on the crystal's structure and ground state.", "r²SCAN puts Cu's and Ag's filled d levels too high, so such a compound's gap is typically 0.6 to 1.1 eV too narrow, and can close."], "values": {"filled_shells": {"Ag 4d": {"electrons_per_atom": 9.8, "centre_eV": -4.39, "lower_mark_eV": -5.8, "upper_mark_eV": -2.9}, "Cu 3d": {"electrons_per_atom": 9.7, "centre_eV": -2.38, "lower_mark_eV": -3.9, "upper_mark_eV": -1.3}, "S 3p": {"electrons_per_atom": 4.9, "centre_eV": -3.89, "lower_mark_eV": -6.4, "upper_mark_eV": -1.1}}, "states_at_the_fermi_level_per_eV_per_atom": 0.009, "mean_states_per_eV_per_atom_in_ranges_from_the_fermi_level": {"−1.5 to 0 eV": 0.41, "−0.3 to 0 eV": 0.15, "0 to 0.3 eV": 0.005, "0 to 1.5 eV": 0.12}, "shares_at_the_fermi_level_percent": {"S 3p": 52, "Cu 3d": 23, "Ag 4d": 16, "the rest": 9}, "states_at_the_fermi_level_per_eV_per_atom_of_its_element": {"Ag 4d": 0.003, "Cu 3d": 0.019, "S 3p": 0.014}}, "structure": {"cell": {"a": 10.852, "b": 7.957, "c": 8.437, "beta": 100.43}, "sites": [["Ag", "4g", 0, 0.315, 0], ["Ag", "4i", 0.2758, 0, 0.0948], ["Ag", "4i", 0.4876, 0, 0.6749], ["Ag", "8j", 0.1449, 0.2072, 0.6821], ["Cu", "4i", 0.0721, 0, 0.2649], ["S", "2a", 0, 0, 0], ["S", "2c", 0, 0, 0.5], ["S", "4i", 0.2927, 0, 0.3884], ["S", "4i", 0.3129, 0, 0.8228]], "relaxed_in": "r²SCAN", "starting_structure": "a calculated one from the Alexandria database"}, "ground_state": {"method": "r²SCAN", "program": "our DFT code", "energy_above_hull_meV_per_atom": 82, "magnetic_order": "none"}, "notes_on_the_results": {"notes": ["Within 1.5 eV of the Fermi level the density of states, per eV and atom and averaged over about 0.1 eV, is highest (0.98) at the lower end of that range. Within 1.5 eV of the Fermi level it is lowest (0.004) at +0.10 eV."]}, "run_times": {"this_property": ["Our DFT code, r²SCAN single point with density of states (18 atoms, 180 k-points, 968-point k-mesh for the density of states): 95 s on 16 vCPUs (AMD EPYC)."]}}